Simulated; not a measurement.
{"formula": "Na2MgSn2S6", "space_group": "C2/m", "property": "Mössbauer parameters", "of": {"nucleus": "119Sn"}, "method": {"name": "r²SCAN", "program": "dft", "known_error": "In our tests its isomer shifts missed 27 measured ones by 0.12 mm/s on average, and its splittings were typically a quarter off, and too large for tin(II)."}, "notes": ["The parameters are for atoms at rest. Velocities are for the γ ray of 23.87 keV. The splitting has the sign of eQVzz, for the excited level's tabulated quadrupole moment Q of −132 mb (Stone, IAEA, INDC(NDS)-0833, 2021).", "The isomer shift is against CaSnO₃ or SnO₂, from the density at the nucleus by a straight line that is fitted to the measured shifts of 27 sites. How well it ranks similar crystals hasn't been tested.", "Spin–orbit coupling is left out, which can move the gradients at and beside Sn. In our tests it moved some heavy elements' by next to nothing, and Bi's in Bi₂Se₃ by over half.", "The remaining notes are on the crystal's structure and ground state.", "The gap in r²SCAN is typically 20 to 30% too narrow, by our tests."], "structure": {"cell": {"a": 6.449, "b": 11.175, "c": 7.113, "beta": 107.79}, "sites": [["Na", "4g", 0, 0.165, 0], ["Mg", "2c", 0, 0, 0.5], ["Sn", "4h", 0, 0.3321, 0.5], ["S", "4i", 0.2681, 0, 0.2918], ["S", "8j", 0.2398, 0.1717, 0.7142]], "relaxed_in": "r²SCAN", "starting_structure": "a calculated one from the Alexandria database"}, "values": {"sites": {"Sn": {"isomer_shift_mm_per_s": 1.05, "quadrupole_splitting_mm_per_s": -0.28, "Vzz_1e21_V_per_m2": 3.4, "asymmetry": 0.07, "Vzz_axis": "towards a neighbouring S"}}}, "ground_state": {"method": "r²SCAN", "program": "dft", "energy_above_hull_meV_per_atom": 0, "magnetic_order": "none"}, "notes_on_the_results": {"notes": ["By Löwdin's projections, Sn's valence shell holds 1.15 s and 1.99 p electrons, of which the p orbital along the axis of Vzz holds 0.65 electrons, and the two across it 0.67 each on average. These counts move charge from anions to cations, so they compare only between sites with like neighbours, and to about 0.03 electron. In our tests an imbalance of under 0.2 electron followed the gradient poorly. In a few test crystals an s electron was worth about +3.6 mm/s of shift, and a p electron −0.4."]}, "run_times": {"this_property": ["r²SCAN single point with electric field gradients (11 atoms, 180 k-points): 21 s on 4 vCPUs (Intel Xeon).", "r²SCAN single point (11 atoms, 180 k-points): 37 s on 4 vCPUs (Intel Xeon).", "Together these used 3.9 vCPU-minutes."]}}